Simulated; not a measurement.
{"formula": "Ti4CoCu", "space_group": "P4/mmm", "property": "electric field gradients and quadrupole couplings", "method": {"name": "r²SCAN", "program": "dft", "known_error": "In our tests on 74 crystals, none a known magnet or with a U, 83 quadrupole couplings lay typically 10% from the measured ones, but small ones can be far off, and in four salts with nearly degenerate d orbitals Fe's Mössbauer splittings were mostly 1.6 to 3 times too large."}, "notes": ["The gradients are for atoms at rest. Vzz is the tensor's principal value of largest size. A coupling is the size of eQVzz/h, for the isotope's tabulated quadrupole moment Q (Stone, IAEA, INDC(NDS)-0833, 2021). A site's number counts its element's sites in the structure's order.", "The gradients are those of the magnetic state, whose order, uneven filling of the orbitals or slight distortion can give a site a gradient or an asymmetry that the structure's symmetry forbids. Where it makes a site's atoms differ, the largest is given. An NQR line leaves out the hyperfine field of that order, which would split it.", "The remaining notes are on the crystal's structure and ground state.", "r²SCAN puts the magnetic metals Cr, Fe and Co too low in energy beside many of their compounds, so one that has been made can seem unstable, most of all where that element is among its competing phases.", "r²SCAN can give a metal moments that are too large, or that the real one lacks, and can choose the wrong order."], "caution": "Some of these results are doubtful; see the notes after them.", "structure": {"cell": {"a": 2.961, "c": 10.139}, "sites": [["Ti", "2g", 0, 0, 0.3323], ["Ti", "2h", 0.5, 0.5, 0.1488], ["Co", "1a", 0, 0, 0], ["Cu", "1d", 0.5, 0.5, 0.5]], "relaxed_in": "r²SCAN", "starting_structure": "a calculated one from the Open Quantum Materials Database"}, "values": {"sites": {"Ti1": {"Vzz_1e21_V_per_m2": 0.61, "asymmetry": 0.0, "isotope": "49Ti", "quadrupole_coupling_size_MHz": 3.62, "highest_NQR_line_MHz": 0.776}, "Ti2": {"Vzz_1e21_V_per_m2": 0.58, "asymmetry": 0.0, "isotope": "49Ti", "quadrupole_coupling_size_MHz": 3.48, "highest_NQR_line_MHz": 0.745}, "Co": {"Vzz_1e21_V_per_m2": -0.58, "asymmetry": 0.0, "isotope": "59Co", "quadrupole_coupling_size_MHz": 5.91, "highest_NQR_line_MHz": 1.27}, "Cu": {"Vzz_1e21_V_per_m2": -3.92, "asymmetry": 0.0, "Vzz_axis": "along c", "isotope": "63Cu", "quadrupole_coupling_size_MHz": 20.9, "highest_NQR_line_MHz": 10.4}}}, "ground_state": {"method": "r²SCAN", "program": "dft", "energy_above_hull_meV_per_atom": 10, "magnetic_order": "ferromagnetic", "kind_of_order_is_decided_in_this_method": false}, "notes_on_the_results": {"notes": ["By Löwdin's projections, Cu's d orbitals hold 9.67 electrons, and dxy + dx²−y² − (dxz + dyz)/2 − dz² is −0.02, with z along the axis of Vzz. These counts move charge from anions to cations, so they compare only between sites with like neighbours, and to about 0.03 electron. A positive imbalance makes Vzz more positive, but uneven p orbitals, which aren't counted, often outweigh it.", "At Ti1, Ti2 and Co, a coarser mesh of k-points may change the gradient by up to a quarter, or by 0.04 × 10²¹ V/m² where it is small.", "The remaining notes are on the crystal's structure and ground state.", "The magnetic order is undecided, since the lowest states are too close to rank with confidence."]}, "run_times": {"this_property": ["r²SCAN single point with electric field gradients, 2 runs (6 atoms, spin-polarised): 33 s (2,048 k-points) and 59 s (4,410 k-points) on 16 vCPUs (AMD EPYC).", "r²SCAN single point (6 atoms, 1,152 k-points, spin-polarised): 84 s on 4 vCPUs (AMD EPYC).", "Together these used 30 vCPU-minutes."]}}